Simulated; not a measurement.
{"formula": "Ag3CrO4F", "space_group": "P-43m", "property": "Seebeck coefficient against doping and temperature", "of": {"carriers": "electrons"}, "method": {"name": "Boltzmann equation at a constant relaxation time, on HSE06's bands with spin–orbit coupling, as our own script fitted them to its levels and r²SCAN's", "program": "The DFT code and BoltzTraP2 26.3.1", "known_error": "In our only tests with gaps over 1 eV in r²SCAN, on three oxides and TiCoSb, whose gaps reach 2.2 eV, it fell short of all 14 measured coefficients, typically by a third."}, "notes": ["BoltzTraP2 interpolated the bands from 52 k-points that symmetry leaves distinct, and misses further points near the edges by about 1 meV.", "Each mass is that of one parabolic band with as many electrons and the same conductivity or Seebeck coefficient.", "While one sign of carrier conducts, the coefficient depends on how the relaxation time changes with energy, and not on its length. The second set of values has scattering in proportion to the density of states, which in doped crystals missed measurements by more, nearly always falling short, and sometimes had the wrong sign.", "Doping only moves the Fermi level in the static crystal's bands, which is crude at 10²¹ per cm³. Phonon drag and polarons are left out, and whether the crystal can be so doped or so heated isn't calculated.", "The remaining notes are on the crystal's structure and ground state.", "The gap in r²SCAN is typically 20 to 30% too narrow, by our tests."], "caution": "Some of these results are doubtful; see the notes after them.", "structure": {"cell": {"a": 5.033}, "sites": [["Ag", "3c", 0, 0.5, 0.5], ["Cr", "1a", 0, 0, 0], ["O", "4e", 0.1896, 0.1896, 0.1896], ["F", "1b", 0.5, 0.5, 0.5]], "relaxed_in": "r²SCAN", "starting_structure": "a calculated one, made by putting other elements into a structure from the Materials Project or the Crystallography Open Database and relaxing it with the learned potential PET-OMat"}, "values": {"net_doping_per_cm3": [1e+18, 1e+19, 1e+20, 1e+21], "seebeck_coefficient_microvolt_per_K": {"300 K": [-669, -471, -276, -110], "600 K": [-766, -568, -371, -186], "900 K": [-824, -626, -428, -237]}, "seebeck_coefficient_with_scattering_by_density_of_states_microvolt_per_K": {"300 K": [-611, -413, -221, -62], "600 K": [-700, -502, -305, -121], "900 K": [-759, -561, -364, -175]}, "conductivity_over_relaxation_time_1e18_per_ohm_m_s": {"300 K": [0.011, 0.11, 1.0, 9.5], "600 K": [0.0088, 0.088, 0.87, 8.1], "900 K": [0.0072, 0.072, 0.72, 6.8]}, "fermi_level_above_the_conduction_band_bottom_eV": {"300 K": [-0.14, -0.08, -0.01, 0.08], "600 K": [-0.33, -0.22, -0.09, 0.04], "900 K": [-0.56, -0.38, -0.2, -0.01]}, "conductivity_mass_in_electron_masses": {"300 K": [2.7, 2.7, 2.7, 3.0], "600 K": [3.2, 3.2, 3.2, 3.5], "900 K": [3.9, 3.9, 3.9, 4.2]}, "seebeck_mass_in_electron_masses": {"300 K": [3.9, 3.9, 3.9, 4.0], "600 K": [4.1, 4.1, 4.1, 4.3], "900 K": [4.3, 4.3, 4.3, 4.4]}, "highest_power_factor_over_relaxation_time_1e10_W_per_m_K2_s": {"300 K": 12, "600 K": 28, "900 K": 38}, "doping_at_that_power_factor_per_cm3": {"300 K": 6e+20, "600 K": 1e+21, "900 K": 1e+21}, "seebeck_coefficient_at_that_power_factor_microvolt_per_K": {"300 K": -140, "600 K": -186, "900 K": -237}, "gap_of_these_bands_eV": 2.45}, "ground_state": {"method": "r²SCAN", "program": "dft", "energy_above_hull_meV_per_atom": 12, "magnetic_order": "none"}, "notes_on_the_results": {"notes": ["The bands are r²SCAN's, corrected by a fit to HSE06's own levels at 40 k-points. Near the edges the fit misses a point that is left out of it by about 1 meV, on average.", "The bands have a gap of 2.45 eV, against a gap of 1.43 eV in r²SCAN with spin–orbit coupling.", "Within 0.3 eV of their bottom, the conduction bands have minima at Γ (one valley, shared by 2 bands) and at Γ (one valley, 0.27 eV higher).", "The highest power factor is sought among the dopings of 10¹⁷ to 10²¹ per cm³ that give the coefficient the carriers' own sign, and leave the Fermi level within 0.5 eV of the gap. At 600 and 900 K it is still rising at one of those limits."]}, "run_times": {"this_property": ["r²SCAN+SOC single point with band energies, 2 runs (9 atoms, 5×5×5 k-mesh): 10 s (bands at 28 k-points) and 12 s (bands at 70 k-points) on 16 vCPUs (AMD EPYC).", "r²SCAN+SOC single point with band energies (9 atoms, 5×5×5 k-mesh, bands at 6 k-points): 9 s on 4 vCPUs (AMD EPYC).", "Gaussian-process model of a hybrid's correction to the bands, 3 runs: 1 to 2 s each on 4 vCPUs (Intel Xeon), summing to 5 s.", "HSE06+SOC single point with band energies, 2 runs (9 atoms, 32 k-points, light settings): 50 s (bands at 15 k-points) and 63 s (bands at 19 k-points) on 16 vCPUs (AMD EPYC).", "BoltzTraP2, band interpolation and Boltzmann transport (9 atoms, 18 bands, 52 irreducible k-points): 7 s on 4 vCPUs (Intel Xeon).", "BoltzTraP2, band interpolation and search for valleys (9 atoms, 18 bands, 52 irreducible k-points): 3 s on 4 vCPUs (Intel Xeon).", "Together these used 38 vCPU-minutes."]}}